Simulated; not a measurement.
{"formula": "Cu4ZnIn", "space_group": "F-43m", "property": "orbital make-up of the electronic states", "method": {"name": "r²SCAN, with Löwdin's projections of the states", "program": "our DFT code", "known_error": "In our tests on 61 crystals, our DFT code and VASP agreed within 0.05 eV on a centre and 1 point on a share nine times in ten, but another choice of orbitals often changes a share by 10 to 60% of itself, and typically moves a centre by 0.1 eV, or by 0.3 for an early metal's d and 0.7 for a metal's p."}, "notes": ["Our DFT code projects the states on free atoms' orbitals, made orthogonal by Löwdin's method, and our own script averages over energy, so counts and shares are approximate.", "A shell's centre is the mean energy of the middle 80% of its filled states, over all its element's atoms, and its marks are the means around their 10% and 90% points. Its count includes its share of the bonds, so a formally empty shell has one too.", "In our tests against measurement (in arXiv:1505.05245 and arXiv:2007.11150), r²SCAN put the d states of Zn and Cd 1.6 to 3.2 eV too high.", "Energies are from the Fermi level, and states are counted down to −12 eV, or −17 for Zn 3d, In 5s and In 5p. A shell may have gaps between its marks, so its centre is a mean and needn't be a level. Weight in a distant band can pull a mark far out, and the centre too.", "Densities of states are of both spins, and are converged to about 5%, except beside narrow peaks and in dips. Those at the Fermi level are averaged over about 0.1 eV, so beside a steep edge they take in its tail.", "The rest of the states lies in shells that aren't named, such as most elements' outer s, or in no orbital, as between the atoms. Most metals' empty p shells aren't projected on, so their neighbours' counts and shares take in part of that weight.", "These states are calculated without spin–orbit coupling, which would split In 5p."], "structure": {"cell": {"a": 6.894}, "sites": [["Cu", "16e", 0.6254, 0.6254, 0.6254], ["Zn", "4a", 0, 0, 0], ["In", "4c", 0.25, 0.25, 0.25]], "relaxed_in": "r²SCAN", "starting_structure": "a calculated one from the Alexandria database"}, "values": {"filled_shells": {"Cu 3d": {"electrons_per_atom": 9.8, "centre_eV": -3.06, "lower_mark_eV": -4.4, "upper_mark_eV": -1.9}, "Zn 3d": {"electrons_per_atom": 10.0, "centre_eV": -7.5, "lower_mark_eV": -7.7, "upper_mark_eV": -7.2}, "In 5s": {"electrons_per_atom": 1.4, "centre_eV": -5.98, "lower_mark_eV": -9.0, "upper_mark_eV": -1.1}, "In 5p": {"electrons_per_atom": 2.9, "centre_eV": -3.73, "lower_mark_eV": -7.2, "upper_mark_eV": -0.3}}, "states_at_the_fermi_level_per_eV_per_atom": 0.4, "mean_states_per_eV_per_atom_in_ranges_from_the_fermi_level": {"−1.5 to 0 eV": 0.42, "−0.3 to 0 eV": 0.47, "0 to 0.3 eV": 0.33, "0 to 1.5 eV": 0.19}, "shares_at_the_fermi_level_percent": {"In 5p": 36, "Cu 3d": 22, "In 5s": 3, "the rest": 39}, "states_at_the_fermi_level_per_eV_per_atom_of_its_element": {"Cu 3d": 0.13, "Zn 3d": 0.01, "In 5s": 0.073, "In 5p": 0.86}}, "ground_state": {"method": "r²SCAN", "program": "our DFT code", "energy_above_hull_meV_per_atom": 72, "magnetic_order": "none"}, "notes_on_the_results": {"notes": ["Within 1.5 eV of the Fermi level the density of states, per eV and atom and averaged over about 0.1 eV, is highest (0.80) at the lower end of that range. Within 1.5 eV of the Fermi level it is lowest (0.11) at +1.20 eV."]}, "run_times": {"this_property": ["Our DFT code, r²SCAN single point with density of states (6 atoms, 9×9×9 k-mesh, 17×17×17 k-mesh for the density of states): 31 s on 4 vCPUs (AMD EPYC)."]}}